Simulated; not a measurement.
{"formula": "InZr4N3", "space_group": "P6_3/mmc", "property": "band gap", "method": {"name": "HSE06, without phonons or spin–orbit coupling, but for the values that name the coupling", "program": "dft", "known_error": "In our tests HSE06 closed several narrow gaps, of up to 0.3 eV, and an optical one of 0.75 eV. A zero can also be false where the real crystal has a lower symmetry."}, "notes": ["The calculation keeps the crystal's symmetry, so it could miss a gap that needs orbitals or charges to order, or atoms to pair.", "The change that spin–orbit coupling makes to the gap is from HSE06 made self-consistent with it."], "structure": {"cell": {"a": 3.259, "c": 25.593}, "sites": [["In", "2c", "1/3", "2/3", 0.25], ["Zr", "4e", 0, 0, 0.1527], ["Zr", "4f", "1/3", "2/3", 0.0533], ["N", "2a", 0, 0, 0], ["N", "4f", "1/3", "2/3", 0.6028]], "relaxed_in": "r²SCAN", "starting_structure": "a calculated one from the Open Quantum Materials Database"}, "values": {"band_gap_eV": 0.0, "band_gap_with_spin_orbit_eV": 0.0}, "ground_state": {"method": "r²SCAN", "program": "dft", "energy_above_hull_meV_per_atom": 0, "band_gap_eV": 0.0, "magnetic_order": "none"}, "notes_on_the_results": {"notes": ["The valence and conduction bands overlap, by at least 0.54 eV.", "With the coupling, the valence and conduction bands overlap, by at least 0.52 eV."]}, "run_times": {"this_property": ["HSE06 single point with band energies (16 atoms, 128 k-points, bands at 9 k-points): 5.6 min on 16 vCPUs (AMD EPYC).", "r²SCAN+SOC single point with band energies (16 atoms, 200 k-points, with a search for the band edges over many further k-points): 25 s on 16 vCPUs (AMD EPYC).", "HSE06+SOC single point with band energies (16 atoms, 128 k-points, bands at 2 k-points): 10 min on 32 vCPUs (AMD EPYC).", "Together these used 7.2 vCPU-hours."]}}